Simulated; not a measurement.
{"formula": "SnP2O7", "space_group": "P-1", "property": "Mössbauer parameters", "of": {"nucleus": "119Sn"}, "method": {"name": "r²SCAN", "program": "dft", "known_error": "In our tests its isomer shifts missed 27 measured ones by 0.12 mm/s on average, and its splittings were typically a quarter off, and too large for tin(II)."}, "notes": ["The parameters are for atoms at rest. Velocities are for the γ ray of 23.87 keV. The splitting has the sign of eQVzz, for the excited level's tabulated quadrupole moment Q of −132 mb (Stone, IAEA, INDC(NDS)-0833, 2021).", "The isomer shift is against CaSnO₃ or SnO₂, from the density at the nucleus by a straight line that is fitted to the measured shifts of 27 sites. How well it ranks similar crystals hasn't been tested.", "Spin–orbit coupling is left out, which can move the gradients at and beside Sn. In our tests it moved some heavy elements' by next to nothing, and Bi's in Bi₂Se₃ by over half.", "The remaining notes are on the crystal's structure and ground state.", "The gap in r²SCAN is typically 20 to 30% too narrow, by our tests."], "values": {"sites": {"Sn": {"isomer_shift_mm_per_s": -0.33, "quadrupole_splitting_mm_per_s": 0.15, "Vzz_1e21_V_per_m2": -1.76, "asymmetry": 0.34, "Vzz_axis": "at 85° to its shortest bond (to O)"}}}, "structure": {"cell": {"a": 5.116, "b": 6.764, "c": 8.415, "alpha": 68.66, "beta": 88.81, "gamma": 88.8}, "sites": [["Sn", "2i", 0.2419, 0.2104, 0.2312], ["P", "2i", 0.2474, 0.1161, 0.6636], ["P", "2i", 0.2768, 0.4512, 0.8127], ["O", "2i", 0.0356, 0.9407, 0.2842], ["O", "2i", 0.0958, 0.6414, 0.7396], ["O", "2i", 0.1765, 0.2867, 0.9781], ["O", "2i", 0.2857, 0.344, 0.6733], ["O", "2i", 0.3099, 0.1494, 0.4804], ["O", "2i", 0.4372, 0.9623, 0.7866], ["O", "2i", 0.4439, 0.4843, 0.1746]], "relaxed_in": "r²SCAN", "starting_structure": "a calculated one from the Materials Project"}, "ground_state": {"method": "r²SCAN", "program": "dft", "energy_above_hull_meV_per_atom": 0, "magnetic_order": "none"}, "notes_on_the_results": {"notes": ["By Löwdin's projections, Sn's valence shell holds 0.73 s and 1.35 p electrons, of which the p orbital along the axis of Vzz holds 0.45 electrons, and the two across it 0.45 each on average. These counts move charge from anions to cations, so they compare only between sites with like neighbours, and to about 0.03 electron. In our tests an imbalance of under 0.2 electron followed the gradient poorly. In a few test crystals an s electron was worth about +3.6 mm/s of shift, and a p electron −0.4."]}, "run_times": {"this_property": ["r²SCAN single point with electric field gradients (20 atoms, 144 k-points): 9 s on 16 vCPUs (AMD EPYC).", "r²SCAN single point (20 atoms, 144 k-points): 20 s on 16 vCPUs (AMD EPYC).", "Together these used 7.7 vCPU-minutes."]}}